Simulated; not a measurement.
{"formula": "KNbO3", "space_group": "Pm-3m", "property": "relaxed structure and ground state", "method": {"name": "AM05", "program": "VASP 6.6.1", "in_general": "The crystal is relaxed with density functional theory in VASP, a plane-wave PAW code, using AM05, a GGA functional, with spin. DFT starts from a learned potential's guess (PET-MAD or PET-OMat) where that lies near the starting structure, and from the starting structure too where the guess goes far. A few collinear magnetic orders are tried wherever a moment survives, and the relaxation keeps the starting symmetry unless such an order lowers it. All this is at 0 K, for perfectly ordered crystals, without zero-point energy, spin–orbit coupling, a Hubbard U or long-range dispersion forces. VASP gives the energies, forces and stresses, and our own optimiser moves the atoms and the cell, with the stress corrected for the finite cutoff."}, "structure": {"cell": {"a": 3.992}, "sites": [["K", "1a", 0, 0, 0], ["Nb", "1b", 0.5, 0.5, 0.5], ["O", "3c", 0, 0.5, 0.5]], "relaxed_in": "AM05", "starting_structure": "a calculated one from the Materials Project", "before_relaxation": {"space_group": "Pm-3m", "cell": {"a": 4.09}, "sites": [["K", "1a", 0, 0, 0], ["Nb", "1b", 0.5, 0.5, 0.5], ["O", "3c", 0, 0.5, 0.5]]}}, "values": {"volume_Å3_per_atom": 12.72, "density_g_per_cm3": 4.7, "band_gap_eV": 1.51, "least_direct_gap_eV": 2.17, "magnetic_order": "none"}, "measured": ["Measured at an unlisted temperature, in space group Amm2: a = 3.971 Å, b = 5.697 Å and c = 5.720 Å (Katz and Megaw, Acta Crystallographica, 1967; COD 2310011). The relaxed volume is 1.7% smaller. The relaxed crystal is more symmetric than the measured one: its cell's shape differs by strains of up to 1.1%, and its atoms are displaced by up to 0.12 Å."], "notes_on_the_results": {"notes": ["Relaxed KNbO₃: space group Pm-3m, 5 atoms in the primitive cell, 12.72 Å³ per atom, 4.70 g/cm³", "Neighbours: K has 12 O at 2.82 Å [KO₁₂ cuboctahedron]. Nb has 6 O at 2.00 Å [NbO₆ octahedron]. O has 2 Nb at 2.00 Å (180° apart) and 4 K at 2.82 Å. The shortest K–Nb distance is 3.46 Å, K–K 3.99 Å and Nb–Nb 3.99 Å.", "Elemental O couldn't be calculated in AM05, so there is no formation energy.", "Magnetism: no moments survive from a start with parallel spins.", "Band gap (AM05): 1.51 eV, indirect, from R to Γ. The least direct gap is 2.17 eV, at Γ."]}, "run_times": {"this_calculation": ["The learned potential PET-MAD, first guess at the structure, which DFT may not use (5 atoms): 11 s on 4 vCPUs (AMD EPYC).", "VASP, AM05 single point, 2 runs (5 atoms): 14 s (5×5×5 k-mesh, spin-polarised, light settings) and 53 s (500 k-points) on 16 vCPUs.", "The learned potential PET-OMat, finite-difference Hessian to precondition DFT's relaxation (5 atoms): 11 s on 4 vCPUs (AMD EPYC).", "VASP, AM05 relaxation (5 atoms, 5×5×5 k-mesh, 3 steps): 50 s on 16 vCPUs (Intel Xeon).", "VASP, AM05 single point with band energies (5 atoms, 128 k-points, bands at 49 k-points): 68 s on 16 vCPUs (AMD EPYC).", "Together these used 51 vCPU-minutes."]}}